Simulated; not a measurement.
{"formula": "Rb2MnCl4F2", "space_group": "I4/mmm", "property": "effective masses", "method": {"name": "r²SCAN+U+rVV10 without spin–orbit coupling or phonons, as the bare bands' conductivity masses, averaged over each edge's carriers at 300 K", "program": "The DFT code and BoltzTraP2 26.3.1"}, "notes": ["A carrier's mass is the harmonic mean over directions.", "The distance to the next band is the least at one k-point, among the states within 0.1 eV of the edge.", "The moments are held in their order, which a real crystal may have lost at 300 K. Another order, even of nearly the same energy, can halve or double a heavy mass.", "Values are capped at 50 mₑ. A heavier mass is only rough, and the interpolation's noise can make it far too light.", "These masses can depend strongly on the U, and with the same U two codes differed by a quarter in one of our tests. Real carriers in such a crystal may hop as small polarons, which are left out.", "The remaining notes are on the crystal's structure and ground state.", "In our tests on five chlorides and bromides, the gap in r²SCAN with a U was up to 1.5 eV too narrow. We have tested no fluoride, whose gap may be several eV too narrow.", "r²SCAN+U+rVV10 can choose the wrong magnetic order, or give one to a crystal that really has none."], "caution": "Some of these results are doubtful; see the notes after them.", "values": {"electron_mass_mₑ": 4.8, "electron_masses_by_direction_mₑ": {"in the ab plane": 3.2, "along c": "over 50"}, "electron_density_of_states_mass_mₑ": 6.8, "effective_density_of_conduction_states_at_300_K_per_cm3": 4.4e+20, "distance_to_the_next_conduction_band_of_its_spin_eV": 0.76, "hole_mass_mₑ": 1.4, "hole_masses_by_direction_mₑ": {"in the ab plane": 0.95, "along c": "over 50"}, "hole_density_of_states_mass_mₑ": 2.9, "effective_density_of_valence_states_at_300_K_per_cm3": 1.2e+20, "distance_to_the_next_valence_band_of_its_spin_eV": 0.4}, "structure": {"cell": {"a": 6.729, "c": 9.429}, "sites": [["Rb", "4d", 0, 0.5, 0.25], ["Mn", "2a", 0, 0, 0], ["Cl", "8h", 0.2409, 0.2409, 0], ["F", "4e", 0, 0, 0.1915]], "relaxed_in": "r²SCAN+U+rVV10 (U = 1.7 eV on Mn)", "starting_structure": "a calculated one, made by putting other elements into a structure from the Materials Project or the Crystallography Open Database and relaxing it with the learned potential PET-OMat"}, "ground_state": {"method": "r²SCAN+U+rVV10", "program": "dft", "energy_above_hull_meV_per_atom": 38, "magnetic_order": "antiferromagnetic"}, "notes_on_the_results": {"notes": ["Electrons: 3.19 mₑ in the ab plane and 360 along c, with a harmonic mean of 4.76. Their density-of-states mass, with all bands and valleys, is 6.78 mₑ. At the edge's own wavevector, the next band of its spin lies 0.79 eV higher. Among the states within 0.1 eV of the edge, that vertical distance falls to about 0.76 eV.", "Holes: 0.95 mₑ in the ab plane and 90 along c, with a harmonic mean of 1.41. Their density-of-states mass, with all bands and valleys, is 2.91 mₑ. At the edge's own wavevector, the next band of its spin lies 0.51 eV lower. Among the states within 0.1 eV of the edge, that vertical distance falls to about 0.40 eV.", "The gap of these bands, 1.29 eV, is well under HSE06's, 2.19, but HSE06 can overstate the gaps of such compounds, so either may be the nearer.", "The magnetic cell is twice as large as the crystal's primitive cell. That folds the bands, so the next band can be the same one, brought from another wavevector."], "on_the_method": {"known_error": "We have no test on magnets or on bands as narrow as its electrons', whose masses depend strongly on the functional and the U, and whose real carriers often hop as small polarons."}}, "run_times": {"this_property": ["r²SCAN+U+rVV10 single point with band energies, 6 runs (18 atoms, 96 k-points, spin-polarised): from 20 s (bands at 26 k-points) to 78 s (bands at 246 k-points) on 16 vCPUs, summing to 4.8 min.", "BoltzTraP2, band interpolation and Boltzmann transport (18 atoms, 8 bands, 399 irreducible k-points): 5 s on 4 vCPUs (Intel Xeon).", "Together these used 76 vCPU-minutes."]}}